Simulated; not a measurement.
{"material": "amorphous SiO₂/largely crystalline HfO₂ with an oxide layer of 75% Li and 25% Pb", "family": "dipole layers between amorphous silica and largely crystalline hafnia", "design": {"dopant": "Li", "codopant": "Pb", "share": 25}, "added_cations_1e14_per_cm2": {"Li": 5.44, "Pb": 1.81}, "method": "Learned potentials made this structure. NEP89 quenched the two films, and PET-MAD relaxed them, and then, with every mass set to 25 u, melted the middle of the stack at 5000 K, held it at 3200 K for 4.5 ps, cooled it to 1400 K in 9 ps and then to 100 K, and relaxed it. r²SCAN at 500 eV (PAW, Γ point, dipole correction) then relaxed it for up to 12 steps, towards 0.12 eV/Å. Atoms tagged 0 stayed where the potentials put them, and those tagged 2 moved as one body. The undoped stacks' and crystalline oxides' values were calculated beforehand in the DFT code, with the same PAW files. A threshold shift is the vacuum step of a blank, which is the same stack with a layer of HfO₂, less this stack's.", "check_against_measurements": "This method missed its check: for six elements, differences between mean shifts were 0.32 V off, where 0.25 was allowed and predicting no change gives 0.44. That supports a large change's direction, and not its size. The other quantities are unchecked. No measured shift was compared for Li. No measured shift was compared for Pb.", "limits": "There is no silicon channel, gate metal or fixed charge, and the layer was put at the interface by hand. The potentials have no explicit long-range electrostatics. PET-MAD's energies favour large dipoles more than r²SCAN's do, so it probably exaggerates differences between layers. The slab's free faces can set its gap. The melt's height is fixed by an assumed volume for each oxide, which the added thickness mostly repeats.", "note": "This is one small glass. Its step scatters from glass to glass by 0.6 to 1.2 V, depending on the layer, so only the mean of many is a prediction. A state's shares are as the DFT code divides it among the atoms, and another division would give other shares.", "zero_of_the_shifts": "The blank only adds HfO₂ to HfO₂, which should shift nothing, yet its vacuum step lies 0.26 ± 0.05 V from that of the stack with no layer, for an unknown cause. So the zero of these shifts is unsure by about that much, and those from the blank were mostly more negative than the measured ones.", "threshold_shift_of_all_cells_V": {"mean": -0.996, "standard_error": 0.079, "cells": 126, "mean_from_the_stack_with_no_layer": -0.726}, "r2SCAN": {"vacuum_step_hafnia_less_silica_eV": -1.6, "slab_gap_eV": 4.231, "highest_filled_state_shares": {"O": 0.78, "Si": 0.01, "Hf": 0.04, "Li": 0.01, "Pb": 0.16}, "lowest_empty_state_shares": {"O": 0.41, "Si": 0.0, "Hf": 0.56, "Li": 0.01, "Pb": 0.02}, "threshold_shift_V": -0.344, "largest_force_left_eV_per_angstrom": 0.079, "dopants": {"Li": {"effective_coordination_number": 2.58, "oxygen_bond_angstrom": 1.943, "share_of_its_oxygens_on_Si": 0.62, "share_of_its_oxygens_on_Hf": 0.69}, "Pb": {"effective_coordination_number": 4.69, "oxygen_bond_angstrom": 2.423, "share_of_its_oxygens_on_Si": 0.55, "share_of_its_oxygens_on_Hf": 0.64}}, "Si_O_Si_bridges": 42, "oxygens_on_one_Si": 12, "O_O_bonds": 0}, "structure_from_the_learned_potentials": {"cell_angstrom": [10.5, 10.5, 28.0], "elements": "O O O O O Si Si O Si Si Si Si O O O O O O Si O O O Si O Si Si O Si Si O O O O O O Si O O O O Si O O O O Si Si Si O O O Si Si Si O O O O O O O Si O O O Si O O Si Si O O Hf Hf O Hf Hf O Hf O O O O O Hf O O O O Hf O O Hf Hf Hf Hf Hf O Hf O O Hf Hf O O O O O O O O Hf O O Hf O Hf O O O O O Hf O O Hf O O O O O Hf O O O O Hf O Hf O O O Hf O O Li Li Li O O O O Li Li Li Pb Pb", "tags": "1110001010101101001111000100110001011100111010110101001111011100011100002121211222111211111221211111222121112222222222212111111221222111211212221111111111111", "positions_angstrom": [[7.348, 0.672, 9.897], [1.26, 7.941, 9.677], [10.453, 8.61, 12.681], [3.056, 2.138, 5.35], [9.836, 2.84, 7.643], [6.588, 8.017, 8.6], [9.436, 8.361, 11.481], [6.633, 6.939, 7.396], [2.807, 8.281, 9.43], [5.746, 5.693, 6.908], [7.63, 4.811, 13.058], [9.728, 3.36, 6.089], [9.408, 9.651, 10.481], [2.194, 0.444, 11.26], [7.892, 8.933, 8.445], [0.142, 1.777, 12.342], [4.562, 0.267, 6.518], [6.863, 2.815, 7.583], [6.763, 7.158, 11.619], [2.136, 3.078, 11.154], [6.094, 4.538, 13.612], [6.359, 7.412, 10.072], [1.737, 2.535, 6.184], [1.404, 1.349, 7.26], [3.181, 6.99, 6.763], [0.57, 6.502, 9.939], [0.522, 5.616, 8.592], [4.098, 9.515, 7.384], [10.062, 3.107, 13.137], [3.818, 10.412, 13.165], [2.936, 9.624, 8.536], [5.341, 8.984, 8.273], [10.031, 4.957, 6.214], [8.58, 3.521, 12.58], [1.696, 6.51, 6.362], [1.251, 1.724, 11.126], [3.384, 8.671, 10.952], [5.296, 0.218, 15.336], [3.284, 7.019, 8.398], [5.412, 4.876, 8.269], [3.627, 10.225, 11.549], [0.463, 1.71, 9.747], [7.413, 5.677, 11.706], [1.871, 3.975, 6.952], [3.65, 2.276, 14.697], [6.883, 3.196, 5.988], [1.985, 4.491, 11.938], [3.076, 3.365, 15.808], [3.531, 8.483, 6.261], [3.468, 4.819, 12.47], [0.426, 2.668, 5.228], [3.802, 0.587, 14.692], [5.512, 3.273, 8.383], [0.095, 1.511, 8.216], [9.68, 6.962, 10.624], [7.9, 8.235, 12.078], [1.507, 5.726, 11.011], [0.735, 4.254, 12.992], [6.562, 4.777, 5.859], [4.853, 0.32, 10.707], [6.328, 1.835, 12.254], [8.496, 10.205, 9.256], [9.449, 0.382, 8.118], [4.343, 6.039, 6.183], [8.344, 2.953, 5.381], [6.125, 1.376, 10.754], [5.611, 2.711, 9.891], [5.54, 7.248, 12.675], [0.892, 5.282, 7.054], [4.426, 1.811, 6.141], [4.299, 2.592, 7.564], [5.72, 2.302, 5.293], [7.438, 1.685, 22.342], [0.704, 2.848, 18.591], [2.185, 0.542, 22.761], [0.393, 7.909, 18.647], [3.937, 1.692, 22.342], [5.541, 6.783, 18.622], [9.14, 10.312, 17.06], [2.182, 5.795, 22.769], [0.435, 2.945, 20.763], [9.185, 8.235, 22.711], [3.91, 9.233, 17.215], [0.156, 1.15, 17.402], [3.918, 2.7, 18.704], [5.69, 0.541, 22.765], [4.676, 6.276, 15.811], [2.829, 7.26, 14.137], [2.221, 4.073, 19.124], [7.346, 2.834, 18.575], [8.791, 10.479, 15.097], [0.432, 5.47, 20.955], [3.933, 6.945, 22.339], [2.152, 0.048, 17.476], [9.186, 9.603, 21.232], [5.825, 5.3, 17.186], [2.315, 6.505, 15.89], [5.699, 4.147, 19.064], [7.462, 7.807, 18.546], [1.655, 3.052, 16.562], [9.183, 5.793, 22.772], [0.434, 1.688, 22.342], [5.686, 9.606, 21.236], [5.678, 9.314, 19.122], [5.685, 5.797, 22.768], [2.29, 6.949, 17.938], [9.278, 6.856, 18.701], [4.17, 3.812, 16.949], [7.438, 0.22, 20.944], [5.684, 2.983, 22.716], [9.186, 2.98, 22.724], [2.184, 9.609, 21.233], [2.182, 8.236, 22.705], [0.434, 8.196, 20.752], [7.436, 6.942, 22.341], [0.434, 0.223, 20.946], [9.185, 4.352, 21.25], [7.444, 2.943, 20.763], [5.681, 8.238, 22.711], [7.419, 6.474, 16.962], [3.936, 8.197, 20.753], [7.264, 9.17, 17.022], [4.458, 6.007, 13.78], [0.424, 6.155, 15.896], [2.141, 9.262, 19.14], [5.618, 0.094, 17.511], [9.165, 9.382, 19.009], [7.44, 8.192, 20.755], [3.934, 5.469, 20.956], [2.376, 0.169, 15.398], [3.938, 0.223, 20.949], [5.685, 4.357, 21.247], [2.187, 2.983, 22.716], [5.675, 1.589, 18.924], [7.64, 1.182, 17.402], [7.034, 3.729, 16.824], [0.433, 6.944, 22.338], [9.272, 3.512, 18.918], [3.92, 7.974, 18.703], [9.184, 0.536, 22.762], [0.45, 9.086, 17.025], [7.437, 5.469, 20.955], [2.182, 4.356, 21.245], [3.937, 2.945, 20.759], [8.527, 5.416, 14.235], [5.112, 3.276, 12.506], [6.924, 9.595, 15.035], [1.725, 8.051, 12.839], [2.156, 1.492, 18.997], [3.868, 1.22, 17.295], [2.786, 4.745, 15.008], [9.901, 2.742, 14.69], [0.101, 4.372, 15.424], [0.674, 1.705, 15.576], [9.931, 10.159, 13.613], [7.469, 2.13, 14.852], [8.986, 7.172, 15.344]]}, "structure_after_r2SCAN": {"cell_angstrom": [10.5, 10.5, 28.0], "elements": "O O O O O Si Si O Si Si Si Si O O O O O O Si O O O Si O Si Si O Si Si O O O O O O Si O O O O Si O O O O Si Si Si O O O Si Si Si O O O O O O O Si O O O Si O O Si Si O O Hf Hf O Hf Hf O Hf O O O O O Hf O O O O Hf O O Hf Hf Hf Hf Hf O Hf O O Hf Hf O O O O O O O O Hf O O Hf O Hf O O O O O Hf O O Hf O O O O O Hf O O O O Hf O Hf O O O Hf O O Li Li Li O O O O Li Li Li Pb Pb", "tags": "1110001010101101001111000100110001011100111010110101001111011100011100002121211222111211111221211111222121112222222222212111111221222111211212221111111111111", "positions_angstrom": [[7.432, 0.688, 9.878], [1.291, 7.916, 9.712], [10.651, 8.518, 12.572], [3.056, 2.138, 5.35], [9.836, 2.84, 7.643], [6.588, 8.017, 8.6], [9.548, 8.274, 11.455], [6.633, 6.939, 7.396], [2.822, 8.257, 9.399], [5.746, 5.693, 6.908], [7.774, 4.588, 12.851], [9.728, 3.36, 6.089], [9.426, 9.577, 10.477], [2.326, 0.318, 11.156], [7.892, 8.933, 8.445], [0.335, 1.594, 12.305], [4.562, 0.267, 6.518], [6.863, 2.815, 7.583], [6.909, 7.024, 11.568], [2.265, 2.956, 11.019], [6.267, 4.351, 13.498], [6.437, 7.399, 10.072], [1.737, 2.535, 6.184], [1.404, 1.349, 7.26], [3.181, 6.99, 6.763], [0.645, 6.45, 9.949], [0.522, 5.616, 8.592], [4.098, 9.515, 7.384], [10.191, 2.953, 13.013], [4.051, 10.182, 12.969], [2.936, 9.624, 8.536], [5.341, 8.984, 8.273], [10.031, 4.957, 6.214], [8.72, 3.288, 12.362], [1.696, 6.51, 6.362], [1.389, 1.6, 11.042], [3.52, 8.552, 10.862], [5.571, -0.093, 15.06], [3.284, 7.019, 8.398], [5.412, 4.876, 8.269], [3.774, 10.107, 11.388], [0.484, 1.641, 9.743], [7.501, 5.513, 11.544], [1.871, 3.975, 6.952], [3.898, 2.008, 14.426], [6.883, 3.196, 5.988], [2.124, 4.362, 11.817], [3.287, 3.069, 15.546], [3.531, 8.483, 6.261], [3.625, 4.65, 12.316], [0.426, 2.668, 5.228], [4.062, 0.32, 14.484], [5.512, 3.273, 8.383], [0.095, 1.511, 8.216], [9.743, 6.865, 10.618], [8.045, 8.068, 12.116], [1.626, 5.636, 10.948], [0.868, 4.092, 12.86], [6.562, 4.777, 5.859], [4.934, 0.266, 10.513], [6.339, 1.704, 12.213], [8.532, 10.176, 9.255], [9.449, 0.382, 8.118], [4.343, 6.039, 6.183], [8.344, 2.953, 5.381], [6.169, 1.345, 10.686], [5.645, 2.704, 9.884], [5.713, 7.113, 12.645], [0.892, 5.282, 7.054], [4.426, 1.811, 6.141], [4.299, 2.592, 7.564], [5.72, 2.302, 5.293], [7.73, 1.196, 22.024], [0.972, 2.418, 18.298], [2.477, 0.052, 22.444], [0.643, 7.464, 18.328], [4.229, 1.202, 22.024], [5.832, 6.341, 18.373], [9.42, 9.907, 16.724], [2.474, 5.306, 22.452], [0.726, 2.456, 20.445], [9.477, 7.745, 22.393], [4.17, 8.808, 16.894], [0.411, 0.75, 17.123], [4.198, 2.268, 18.386], [5.982, 0.052, 22.447], [4.814, 5.974, 15.676], [3.001, 7.026, 13.966], [2.511, 3.624, 18.818], [7.631, 2.418, 18.268], [9.082, 10.212, 14.798], [0.724, 4.981, 20.637], [4.224, 6.456, 22.021], [2.413, -0.368, 17.188], [9.477, 9.113, 20.915], [6.072, 4.912, 16.91], [2.493, 6.224, 15.692], [5.983, 3.708, 18.755], [7.732, 7.392, 18.226], [1.895, 2.683, 16.294], [9.474, 5.304, 22.454], [0.726, 1.198, 22.024], [5.978, 9.117, 20.919], [5.96, 8.869, 18.798], [5.976, 5.308, 22.451], [2.544, 6.508, 17.736], [9.527, 6.416, 18.386], [4.425, 3.432, 16.659], [7.729, -0.27, 20.626], [5.976, 2.494, 22.399], [9.478, 2.49, 22.407], [2.476, 9.119, 20.915], [2.474, 7.747, 22.387], [0.726, 7.707, 20.434], [7.727, 6.453, 22.024], [0.726, -0.266, 20.629], [9.476, 3.863, 20.932], [7.736, 2.453, 20.445], [5.973, 7.748, 22.393], [7.644, 6.102, 16.626], [4.228, 7.708, 20.435], [7.541, 8.784, 16.69], [4.636, 5.807, 13.638], [0.599, 5.879, 15.77], [2.433, 8.826, 18.834], [5.907, -0.325, 17.204], [9.453, 8.93, 18.682], [7.732, 7.702, 20.437], [4.226, 4.98, 20.638], [2.62, -0.127, 15.128], [4.23, -0.266, 20.631], [5.977, 3.868, 20.929], [2.479, 2.493, 22.399], [5.962, 1.16, 18.602], [7.939, 0.776, 17.12], [7.301, 3.341, 16.529], [0.725, 6.455, 22.021], [9.547, 3.111, 18.643], [4.206, 7.543, 18.385], [9.476, 0.047, 22.445], [0.767, 8.68, 16.711], [7.729, 4.98, 20.638], [2.474, 3.866, 20.928], [4.229, 2.456, 20.442], [8.776, 5.182, 13.946], [5.088, 3.035, 12.6], [7.239, 9.304, 14.62], [1.952, 8.003, 12.732], [2.435, 1.062, 18.687], [4.146, 0.801, 16.99], [2.952, 4.466, 14.804], [10.023, 2.563, 14.557], [0.249, 4.13, 15.3], [0.843, 1.416, 15.333], [10.247, 10.181, 13.317], [7.636, 1.83, 14.632], [9.222, 6.917, 15.067]]}, "run_times": ["melt and quench of 2 cells with the learned potential PET-MAD, 64 runs (157 atoms): 3,296 to 5,521 s each on 4 vCPUs (AMD EPYC, Intel Xeon).", "r²SCAN relaxation, 126 runs (157 atoms): 100 to 691 s each on 16 vCPUs (AMD EPYC, Intel Xeon).", "HSE06 single point, 4 runs (157 atoms): 333 to 671 s each on 16 vCPUs (AMD EPYC, Intel Xeon)."]}